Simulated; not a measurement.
{"step": "CH3NH* → CH3* + NH*", "face": "θ-CuAl₂(101)", "about": "Part of a network of reactions for the thermal atomic layer deposition of CuAl2 on itself. The slab was cut from the crystal at rev-vdW-DF2's lattice (a = 6.044, c = 4.870 Å), and is 6.3 Å thick, with its lowest 42% of atoms held and Al and Cu outermost. In rev-vdW-DF2 its surface energy is 20% above that of the lowest face that was tried, (001), at chemical potentials midway between those of the film's equilibria with its two neighbouring solids. In rev-vdW-DF2's tests of this slab with Cl, CO and an adatom, a finer k-mesh than the energies' moved an energy of adsorption by up to 0.03 eV (2.5%), a wider cell (where the site was the same) by 0.01 eV (1.1%), and more held layers by 0.11 eV (10.4%), where the percentages are of those energies' mean size. By rev-vdW-DF2's static energies this ending would take up more Al even at the film's Al-poor limit, so a lone fragment here binds to a face that would probably be partly covered. The film is taken to be this form of the crystal, though it may grow in another, or be amorphous.", "method": "Plane-wave PAW DFT in our DFT code. rev-vdW-DF2 made the structures and vibrations, from starts that learned potentials proposed, and r²SCAN+rVV10, optB88-vdW and RPBE are single points on those structures. optB88-vdW is close kin to rev-vdW-DF2, so their agreement shows little, and RPBE has no dispersion, so it binds large fragments too weakly. A star marks what is adsorbed. Each fragment is alone in its cell on a clean face, where a film that grows is crowded and rough. Energies are electronic, with no zero-point energy unless they say so. The slab is Al48Cu24, with its lowest 30 atoms held, in a cell of 1.41 nm² by 22.5 Å, with a dipole correction. Its k-mesh is 2×2 shifted for structures and 3×3 shifted for energies, which are extrapolated from a Gaussian smearing of 0.2 eV. Each energy had a search for lower electronic states. rev-vdW-DF2's also tested for a magnet, and the other methods have spin only where it found one. Wavenumbers are with the slab held still, so by the reduced mass the stretch of a bond to one of its atoms is too low, by up to about half where that atom is much the lighter. Reactants and products are each at their lowest found, and apart, from runs that aren't among those timed here. Atoms count as bonded within 1.22 times the sum of their covalent radii plus 0.1 Å, and hollows of different stacking aren't told apart.", "search": "The learned potential PET-MAD began 18 scans and 40 guesses with the bonds half made, and refined the lowest, which it also tried at 24 other places. Another learned potential climbed from 32 copies of the lowest tops. DFT tried 4 of the lowest paths, and a lower one may exist. Moves between sites and conformers are taken to be faster than the step. One calculator jumped between all these structures, which is the likely cause of any warning on its trajectory's energy.", "known_errors": ["Against 15 barriers of small molecules on Ru, Rh, Ir and NiAl, derived from measurements (three are those of functionals that match molecular beams, one of them RPBE), the mean absolute error was 0.41 eV (46% of the mean size) in rev-vdW-DF2, 0.50 (55%) in r²SCAN+rVV10, 0.35 (39%) in optB88-vdW and 0.16 (18%) in RPBE. On average rev-vdW-DF2 put the 7 from the gas 0.56 eV (77%) too low, the 5 splittings on the surface 0.29 eV (31%) too low and the 3 recombinations 0.28 eV (22%) too high. In rev-vdW-DF2, 29 differences between them of over 0.2 eV (0.87 on average) were 58% off, and 86% had the right sign. So rev-vdW-DF2 missed our pass mark (0.2 eV and 25%, with differences under 50% off and 85% right in sign). RPBE met it. Trends between faces are barely tested. No measured case had a halogen, a precursor or a large ligand, or was on Mo or a silicide.", "A random 162 steps were searched again on PET-MAD alone, about three times as hard and from another seed. In rev-vdW-DF2 its top was over 0.1 eV lower (about 14% of a typical barrier) in 24, and that much higher in 11. Only 10 of the lower ones were converged saddles that lead to the products, and those were at most 0.5 eV lower.", "As a test of the program alone, VASP made r²SCAN+rVV10 single points on the same structures for 1099 steps of smaller fragments without spin. Its barriers differed from our DFT code's by a mean 0.004 eV (0.6% of their mean size), and by at most 0.03."], "outcome": "The top is a saddle that was converged on DFT's forces, with a negative curvature along its mode. DFT relaxations from its two sides gave the structures before and after it. Those could stop at 0.05 eV/Å, so either may be a shelf and no true minimum.", "top_above_the_reactants_eV": {"rev-vdW-DF2": 2.05, "r²SCAN+rVV10": 2.23, "optB88-vdW": 1.98, "RPBE": 2.09, "range": "0.25 eV, 12% of their mean size (0.25 eV without RPBE)"}, "reaction_energy_eV": {"rev-vdW-DF2": -0.36, "r²SCAN+rVV10": -0.38, "optB88-vdW": -0.45, "RPBE": -0.33, "range": "0.12 eV, 32% of their mean size (0.09 eV without RPBE)", "signs": "agree"}, "rates": {"about": "By transition-state theory, at kT/h over the highest in free energy of the top and the two sides, with no tunnelling, diffusion or count of equivalent paths. Where two fragments meet, a constant is per site, and is to be multiplied by both coverages. The adsorbate's atoms vibrate harmonically on a rigid slab, with imaginary modes and those under 50 cm⁻¹ raised to that, which understates the entropy of what is loosely bound.", "°C": [200, 300, 400], "forward": {"rev-vdW-DF2_zero_point_change_to_the_top_eV": -0.17, "rev-vdW-DF2_prefactor_over_the_top_at_300_°C_per_s": "3.1e+13", "log10_rate_constant_per_s": {"rev-vdW-DF2": [-6.6, -3.0, -0.4], "r²SCAN+rVV10": [-8.6, -4.6, -1.8], "optB88-vdW": [-5.9, -2.4, 0.1], "RPBE": [-7.1, -3.4, -0.8], "range": [2.7, 2.2, 1.9], "range_without_RPBE": [2.7, 2.2, 1.9]}}, "backward": {"rev-vdW-DF2_zero_point_change_to_the_top_eV": -0.04, "rev-vdW-DF2_prefactor_over_the_top_at_300_°C_per_s": "1.4e+13", "log10_rate_constant_per_s": {"rev-vdW-DF2": [-12.1, -7.7, -4.5], "r²SCAN+rVV10": [-14.3, -9.4, -6.0], "optB88-vdW": [-12.4, -7.9, -4.7], "RPBE": [-12.3, -7.8, -4.6], "range": [2.2, 1.7, 1.5], "range_without_RPBE": [2.2, 1.7, 1.5]}}}, "in_rev-vdW-DF2": {"apart": {"CH3NH*": "N to 1 Al and 1 Cu", "CH3*": "C to 1 Al", "NH*": "N to 2 Al and 1 Cu"}, "along_the_path": {"before": {"eV_against_the_top_on_the_structures_mesh": -1.87, "parting_C1–N5_Å": 1.49, "bonded": "N to 2 Al"}, "top": {"eV_against_the_top_on_the_structures_mesh": 0.0, "parting_C1–N5_Å": 2.24, "bonded": "N to 2 Al and 1 Cu"}, "after": {"eV_against_the_top_on_the_structures_mesh": -2.05, "parting_C1–N5_Å": 3.09, "bonded": "C to 1 Al and 1 Cu; N to 2 Al and 1 Cu"}}, "at_the_top": {"bonds_to_the_slab_Å": {"N5–Al(s)": [1.88, 1.96], "N5–Cu(s)": [2.23]}, "own_bonds_Å": {"C1–H2": 1.09, "C1–H3": 1.09, "C1–H4": 1.09, "N5–H6": 1.02}, "bader_charge_e": -1.31, "bader_charges_e": {"C1": -0.16, "H2": 0.04, "H3": 0.04, "H4": 0.03, "N5": -1.63, "H6": 0.38}, "work_function_eV": {"clean": 4.6, "with_it": 4.26}, "d_band_centre_of_the_bonded_atoms_when_clean_eV": -3.3, "moment_of_the_cell_μB": 0.3, "largest_move_of_a_slab_atom_Å": 0.58, "wavenumbers_cm-1": "477i 76 105 139 158 375 469 558 605 709 832 950 1340 1371 2971 3124 3140 3410", "structure_Å": "C1 0.00 0.00 2.28; H2 -1.03 0.15 2.61; H3 0.66 -0.48 3.00; H4 0.46 0.81 1.72; N5 0.33 -1.77 0.95; H6 0.31 -2.31 1.83; Al(s) 1.82 -1.71 -0.32; Cu(s) -0.08 -3.52 -0.38; Al(s) -1.05 -0.85 0.06"}}, "run_times": ["a search for a fragment's poses with the learned potential PET-MAD (78 atoms): 210 s on 16 vCPUs (AMD EPYC).", "a search for a step's saddles with the learned potential PET-MAD (78 atoms): 1,112 s on 16 vCPUs (AMD EPYC).", "rev-vdW-DF2 search for a saddle and its ends in our DFT code, with the learned potential PET-MAD choosing the steps, 2 runs (78 atoms): 596 to 615 s each on 16 vCPUs (AMD EPYC).", "rev-vdW-DF2 relaxation of a slab in our DFT code (72 atoms): 53 s on 16 vCPUs (Intel Xeon).", "rev-vdW-DF2 single point on a slab in our DFT code, with a search for lower electronic states, 3 runs (72 to 78 atoms): 18 to 410 s each on 16 vCPUs (AMD EPYC, Intel Xeon).", "r²SCAN+rVV10 single point on a slab in our DFT code, with a search for lower electronic states, 2 runs (72 to 78 atoms): 152 to 893 s each on 16 vCPUs (Intel Xeon).", "optB88-vdW single point on a slab in our DFT code, with a search for lower electronic states, 2 runs (72 to 78 atoms): 28 to 303 s each on 16 vCPUs (AMD EPYC).", "RPBE single point on a slab in our DFT code, with a search for lower electronic states, 2 runs (72 to 78 atoms): 21 to 415 s each on 16 vCPUs (AMD EPYC).", "searches for saddles and their ends with a learned potential, and not DFT (78 atoms): 6 s on one shared H100.", "rev-vdW-DF2 force constants of an adsorbate by finite differences in our DFT code (78 atoms): 516 s on 16 vCPUs (AMD EPYC)."]}